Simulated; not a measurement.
{"series": "Na in silicides, on a non-metal's site", "what_changes": "the host", "about": "These values are gathered from the members' own records, and the series may have further members that aren't given here. A pair of members is compared in the methods that have both. The methods disagree on it if two put it in opposite orders, each by more than any stated margin, and it's otherwise too close to tell if one is within that margin. Signs are counted likewise. A percentage is null where the mean size is within the margin. Agreement between methods doesn't show that they're right.", "quantities": [{"quantity": "the solution energy from the guest's element, with the replaced atom going to its own pure element, in eV", "methods_and_checks": [{"for": ["Ti₅Si₃ (Si site)", "CoSi₂ (Si site)", "NiSi (Si site)", "NiSi₂ (Si site)", "Ni₂Si (Si site)", "Ni₃Si (Si site)", "ZrSi₂ (Si site)", "NbSi₂ (Si site)", "MoSi₂ (Si site)", "Mo₃Si (Si site)", "CsCl-type RuSi (Si site)", "RhSi (Si site)", "Pd₂Si (Si site)", "TaSi₂ (Si site)", "WSi₂ (Si site)", "IrSi (Si site)"], "about": "Calculated in the DFT code at 0 K, at r²SCAN's structures, which began from a learned potential's search. The other methods are single points. These solution energies haven't been checked against measurements."}, {"for": ["VSi₂ (Si site)", "CoSi (Si site)"], "about": "The other methods are single points. These solution energies haven't been checked against measurements."}], "members": [{"member": "Ti₅Si₃ (Si site)", "r²SCAN": 5.73, "PBEsol": 5.83, "RPBE": 5.52, "optB86b-vdW": 5.55}, {"member": "VSi₂ (Si site)"}, {"member": "CoSi (Si site)"}, {"member": "CoSi₂ (Si site)", "r²SCAN": 3.51, "PBEsol": 3.68, "RPBE": 3.3, "optB86b-vdW": 3.19}, {"member": "NiSi (Si site)", "r²SCAN": 1.99, "PBEsol": 2.47, "RPBE": 2.04, "optB86b-vdW": 2.0}, {"member": "NiSi₂ (Si site)", "r²SCAN": 0.88, "PBEsol": 1.34, "RPBE": 1.27, "optB86b-vdW": 1.03}, {"member": "Ni₂Si (Si site)", "r²SCAN": 3.07, "PBEsol": 3.38, "RPBE": 2.94, "optB86b-vdW": 2.89}, {"member": "Ni₃Si (Si site)", "r²SCAN": 4.02, "PBEsol": 4.46, "RPBE": 3.88, "optB86b-vdW": 3.9}, {"member": "ZrSi₂ (Si site)", "r²SCAN": 1.73, "PBEsol": 2.09, "RPBE": 1.91, "optB86b-vdW": 1.84}, {"member": "NbSi₂ (Si site)", "r²SCAN": 3.19, "PBEsol": 3.54, "RPBE": 3.29, "optB86b-vdW": 3.12}, {"member": "MoSi₂ (Si site)", "note": "Its own record lists a doubt.", "r²SCAN": 3.36, "PBEsol": 3.63, "RPBE": 3.4, "optB86b-vdW": 3.18}, {"member": "Mo₃Si (Si site)", "r²SCAN": 4.79, "PBEsol": 4.98, "RPBE": 4.76, "optB86b-vdW": 4.59}, {"member": "CsCl-type RuSi (Si site)", "note": "Its own record lists a doubt.", "r²SCAN": 1.13, "PBEsol": 1.79, "RPBE": 1.6, "optB86b-vdW": 1.35}, {"member": "RhSi (Si site)", "r²SCAN": 3.27, "PBEsol": 3.6, "RPBE": 3.28, "optB86b-vdW": 3.22}, {"member": "Pd₂Si (Si site)", "r²SCAN": 1.73, "PBEsol": 2.42, "RPBE": 1.73, "optB86b-vdW": 1.95}, {"member": "TaSi₂ (Si site)", "r²SCAN": 3.08, "PBEsol": 3.39, "RPBE": 3.12, "optB86b-vdW": 2.96}, {"member": "WSi₂ (Si site)", "note": "Its own record lists a doubt.", "r²SCAN": 3.31, "PBEsol": 3.6, "RPBE": 3.36, "optB86b-vdW": 3.14}, {"member": "IrSi (Si site)", "note": "Its own record lists a doubt.", "r²SCAN": 3.6, "PBEsol": 3.85, "RPBE": 3.61, "optB86b-vdW": 3.51}]}, {"quantity": "the migration barrier of the guest and a vacancy as a pair, along the easiest direction, in eV", "methods_and_checks": [{"for": ["VSi₂ (Si site)", "CoSi (Si site)"], "about": "The other methods are single points. In compounds, activation energies were on average 51% off the measured ones, and 9 of 10 were too high. That misses our mark for the values."}, {"for": ["CoSi₂ (Si site)", "NiSi (Si site)", "NiSi₂ (Si site)", "ZrSi₂ (Si site)", "NbSi₂ (Si site)", "MoSi₂ (Si site)", "CsCl-type RuSi (Si site)", "RhSi (Si site)", "TaSi₂ (Si site)", "WSi₂ (Si site)", "IrSi (Si site)"], "about": "Calculated in the DFT code at 0 K, at r²SCAN's structures, which began from a learned potential's search. The other methods are single points. In compounds, activation energies were on average 51% off the measured ones, and 9 of 10 were too high. That misses our mark for the values."}], "members": [{"member": "VSi₂ (Si site)"}, {"member": "CoSi (Si site)"}, {"member": "CoSi₂ (Si site)", "note": "Its own record lists a doubt.", "r²SCAN": 2.88, "PBEsol": 2.79, "RPBE": 2.48, "optB86b-vdW": 2.53}, {"member": "NiSi (Si site)", "r²SCAN": 1.5, "PBEsol": 1.58, "RPBE": 1.34, "optB86b-vdW": 1.47}, {"member": "NiSi₂ (Si site)", "r²SCAN": 1.48, "PBEsol": 1.39, "RPBE": 1.4, "optB86b-vdW": 1.32}, {"member": "ZrSi₂ (Si site)", "r²SCAN": 1.15, "PBEsol": 1.08, "RPBE": 1.06, "optB86b-vdW": 1.04}, {"member": "NbSi₂ (Si site)", "r²SCAN": 1.53, "PBEsol": 1.47, "RPBE": 1.4, "optB86b-vdW": 1.35}, {"member": "MoSi₂ (Si site)", "note": "Its own record lists a doubt.", "r²SCAN": 1.05, "PBEsol": 1.01, "RPBE": 0.98, "optB86b-vdW": 0.93}, {"member": "CsCl-type RuSi (Si site)", "note": "Its own record lists a doubt.", "r²SCAN": 2.31, "PBEsol": 2.24, "RPBE": 2.07, "optB86b-vdW": 2.2}, {"member": "RhSi (Si site)", "note": "Its own record lists a doubt.", "r²SCAN": 1.2, "PBEsol": 1.15, "RPBE": 1.17, "optB86b-vdW": 1.2}, {"member": "TaSi₂ (Si site)", "r²SCAN": 1.54, "PBEsol": 1.42, "RPBE": 1.36, "optB86b-vdW": 1.29}, {"member": "WSi₂ (Si site)", "note": "Its own record lists a doubt.", "r²SCAN": 1.05, "PBEsol": 0.99, "RPBE": 0.96, "optB86b-vdW": 0.9}, {"member": "IrSi (Si site)", "note": "A host atom's hop limits the path, and atoms can take wrong sites well under its top. Cycles with two host atoms on wrong sites weren't tried, so the barrier is an upper bound. Its own record lists a doubt.", "r²SCAN": 1.91, "PBEsol": 1.85, "RPBE": 1.82, "optB86b-vdW": 1.97}]}, {"quantity": "the activation energy at a fixed concentration of vacancies, in eV", "methods_and_checks": [{"for": ["VSi₂ (Si site)", "CoSi (Si site)"], "about": "The other methods are single points. In compounds, activation energies were on average 51% off the measured ones, and 9 of 10 were too high. That misses our mark for the values."}, {"for": ["CoSi₂ (Si site)", "NiSi (Si site)", "NiSi₂ (Si site)", "ZrSi₂ (Si site)", "NbSi₂ (Si site)", "MoSi₂ (Si site)", "CsCl-type RuSi (Si site)", "RhSi (Si site)", "TaSi₂ (Si site)", "WSi₂ (Si site)", "IrSi (Si site)"], "about": "Calculated in the DFT code at 0 K, at r²SCAN's structures, which began from a learned potential's search. The other methods are single points. In compounds, activation energies were on average 51% off the measured ones, and 9 of 10 were too high. That misses our mark for the values."}], "members": [{"member": "VSi₂ (Si site)"}, {"member": "CoSi (Si site)"}, {"member": "CoSi₂ (Si site)", "note": "Its own record lists a doubt.", "r²SCAN": 0.73, "PBEsol": 0.56, "RPBE": 0.6, "optB86b-vdW": 0.74}, {"member": "NiSi (Si site)", "r²SCAN": 1.47, "PBEsol": 1.48, "RPBE": 1.33, "optB86b-vdW": 1.43}, {"member": "NiSi₂ (Si site)", "r²SCAN": 1.42, "PBEsol": 1.31, "RPBE": 1.22, "optB86b-vdW": 1.24}, {"member": "ZrSi₂ (Si site)", "r²SCAN": 1.29, "PBEsol": 1.17, "RPBE": 1.11, "optB86b-vdW": 1.11}, {"member": "NbSi₂ (Si site)", "r²SCAN": 0.76, "PBEsol": 0.77, "RPBE": 0.71, "optB86b-vdW": 0.73}, {"member": "MoSi₂ (Si site)", "note": "Its own record lists a doubt.", "r²SCAN": 1.06, "PBEsol": 1.02, "RPBE": 0.96, "optB86b-vdW": 0.98}, {"member": "CsCl-type RuSi (Si site)", "note": "Its own record lists a doubt.", "r²SCAN": 2.76, "PBEsol": 2.64, "RPBE": 2.36, "optB86b-vdW": 2.5}, {"member": "RhSi (Si site)", "note": "Its own record lists a doubt.", "r²SCAN": 0.64, "PBEsol": 0.69, "RPBE": 0.61, "optB86b-vdW": 0.65}, {"member": "TaSi₂ (Si site)", "r²SCAN": 0.97, "PBEsol": 0.9, "RPBE": 0.86, "optB86b-vdW": 0.83}, {"member": "WSi₂ (Si site)", "note": "Its own record lists a doubt.", "r²SCAN": 1.15, "PBEsol": 0.96, "RPBE": 0.92, "optB86b-vdW": 0.92}, {"member": "IrSi (Si site)", "note": "A host atom's hop limits the path, and atoms can take wrong sites well under its top. Cycles with two host atoms on wrong sites weren't tried, so the barrier is an upper bound. Its own record lists a doubt.", "r²SCAN": 0.81, "PBEsol": 0.9, "RPBE": 0.72, "optB86b-vdW": 0.82}]}, {"quantity": "the binding energy of the lowest pair of the guest and a vacancy, positive where they attract, in eV", "methods_and_checks": [{"for": ["VSi₂ (Si site)", "CoSi (Si site)"], "about": "The other methods are single points. In compounds, activation energies were on average 51% off the measured ones, and 9 of 10 were too high. That misses our mark for the values."}, {"for": ["CoSi₂ (Si site)", "NiSi (Si site)", "NiSi₂ (Si site)", "ZrSi₂ (Si site)", "NbSi₂ (Si site)", "MoSi₂ (Si site)", "CsCl-type RuSi (Si site)", "RhSi (Si site)", "TaSi₂ (Si site)", "WSi₂ (Si site)", "IrSi (Si site)"], "about": "Calculated in the DFT code at 0 K, at r²SCAN's structures, which began from a learned potential's search. The other methods are single points. In compounds, activation energies were on average 51% off the measured ones, and 9 of 10 were too high. That misses our mark for the values."}], "members": [{"member": "VSi₂ (Si site)"}, {"member": "CoSi (Si site)"}, {"member": "CoSi₂ (Si site)", "note": "Its own record lists a doubt.", "r²SCAN": 2.15, "PBEsol": 2.23, "RPBE": 1.88, "optB86b-vdW": 1.8}, {"member": "NiSi (Si site)", "r²SCAN": 0.03, "PBEsol": 0.1, "RPBE": 0.01, "optB86b-vdW": 0.05}, {"member": "NiSi₂ (Si site)", "r²SCAN": 0.06, "PBEsol": 0.07, "RPBE": 0.19, "optB86b-vdW": 0.08}, {"member": "ZrSi₂ (Si site)", "r²SCAN": -0.13, "PBEsol": -0.09, "RPBE": -0.06, "optB86b-vdW": -0.07}, {"member": "NbSi₂ (Si site)", "r²SCAN": 0.77, "PBEsol": 0.7, "RPBE": 0.69, "optB86b-vdW": 0.63}, {"member": "MoSi₂ (Si site)", "note": "Its own record lists a doubt.", "r²SCAN": -0.01, "PBEsol": -0.01, "RPBE": 0.02, "optB86b-vdW": -0.05}, {"member": "CsCl-type RuSi (Si site)", "note": "Its own record lists a doubt.", "r²SCAN": -0.44, "PBEsol": -0.4, "RPBE": -0.3, "optB86b-vdW": -0.3}, {"member": "RhSi (Si site)", "note": "Its own record lists a doubt.", "r²SCAN": 0.56, "PBEsol": 0.47, "RPBE": 0.56, "optB86b-vdW": 0.55}, {"member": "TaSi₂ (Si site)", "r²SCAN": 0.58, "PBEsol": 0.52, "RPBE": 0.5, "optB86b-vdW": 0.46}, {"member": "WSi₂ (Si site)", "note": "Its own record lists a doubt.", "r²SCAN": -0.09, "PBEsol": 0.02, "RPBE": 0.03, "optB86b-vdW": -0.02}, {"member": "IrSi (Si site)", "note": "A host atom's hop limits the path, and atoms can take wrong sites well under its top. Cycles with two host atoms on wrong sites weren't tried, so the barrier is an upper bound. Its own record lists a doubt.", "r²SCAN": 1.1, "PBEsol": 0.96, "RPBE": 1.11, "optB86b-vdW": 1.16}]}]}